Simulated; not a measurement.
{"formula": "Ba2Co(BO3)2", "space_group": "C2/m", "property": "refractive index and optical absorption", "method": {"name": "r²SCAN+U by independent particles, moved to HSE06's gap, without excitons, local fields, phonons or spin–orbit coupling", "program": "dft", "known_error": "We have no test on magnets, and in our tests on 54 other crystals with direct gaps over 1.2 eV, it missed the refractive index measured below the gap by 3% on average."}, "notes": ["In a magnet one shift for all transitions is crude, and those within an ion's own shell, which colour many such crystals, are missing.", "The onsets share the error of HSE06's gap. In our tests on 44 magnetic insulators of 3d metals, HSE06 missed the measured gap, mostly an edge of absorption, by 0.7 eV on average, and was usually too wide.", "The remaining notes are on the crystal's structure and ground state.", "In our tests on oxides, the gap in r²SCAN with a U missed measured ones by 0.5 eV on average, and was about as often too wide as too narrow.", "r²SCAN+U can choose the wrong magnetic order, or give one to a crystal that really has none."], "values": {"refractive_index_at_long_wavelengths": 1.82, "electronic_permittivity": 3.31, "refractive_index_at_589_nm": 1.84, "refractive_index_at_589_nm_by_polarisation": {"nearly perpendicular to the ab plane": 1.78, "at 3° from a": 1.87, "along b": 1.88}, "birefringence_at_long_wavelengths": 0.09, "birefringence_at_589_nm": 0.096, "abbe_number": 54, "onset_of_direct_absorption_at_1_per_μm_eV": 5.21, "onset_above_band_gap_eV": 0.57, "onset_of_direct_absorption_at_10_per_μm_eV": 6.24, "direct_absorption_at_589_nm_per_μm": 0, "efficiency_of_an_ideal_solar_cell_0.5_μm_thick_by_direct_absorption_percent": 0.0}, "structure": {"cell": {"a": 9.435, "b": 5.296, "c": 6.264, "beta": 117.88}, "sites": [["Ba", "4i", 0.2165, 0, 0.6753], ["Co", "2a", 0, 0, 0], ["B", "4i", 0.4236, 0, 0.23], ["O", "4i", 0.269, 0, 0.1992], ["O", "8j", 0.0024, 0.2739, 0.2449]], "relaxed_in": "r²SCAN+U (U = 2.3 eV on Co)", "starting_structure": "a calculated one from the Open Quantum Materials Database"}, "ground_state": {"method": "r²SCAN+U", "program": "dft", "energy_above_hull_meV_per_atom": 0, "magnetic_order": "antiferromagnetic"}, "notes_on_the_results": {"notes": ["Every transition is moved up by 1.21 eV, which makes the least direct gap 4.63 eV, as in HSE06. That is also its band gap.", "The transition across r²SCAN+U's least direct gap is forbidden or nearly so: its Kane energy 2|p|²/m is under 0.01 eV. No transition at that point up to 3.0 eV higher has a mean Kane energy of 1 eV.", "Direct absorption that is under 1 per μm, but can still matter in a thick piece, begins at the least direct gap of 4.63 eV.", "Some polarisation reaches 1 per μm at 4.70 eV, and each has done so by 5.29 eV. But they don't all reach it at once until 5.61 eV.", "Up to 12 eV, the mean ε₂, smoothed by 0.1 eV, has peaks of 0.40 at 5.4 eV, 0.57 at 6.3 eV, 4.0 at 9.3 eV and 4.1 at 10.6 eV."]}, "run_times": {"this_property": ["HSE06 single point with band energies (22 atoms, 18 k-points, bands at 6 k-points, spin-polarised): 39 s on 16 vCPUs (AMD EPYC).", "r²SCAN+U single point with independent-particle optics (22 atoms, 144 k-points, 171 bands, k·p interpolation between the k-points, spin-polarised): 1.7 min on 16 vCPUs (AMD EPYC).", "r²SCAN+U single point with independent-particle optics (22 atoms, 144 k-points, 1 k-point for the optics, 64 empty bands, spin-polarised): 58 s on 16 vCPUs (AMD EPYC).", "Together these used 53 vCPU-minutes."]}}